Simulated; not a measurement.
{"formula": "BaCaCoO4", "space_group": "P2_1/m", "property": "orbital make-up of the electronic states", "method": {"name": "r²SCAN+U (U = 2.3 eV on Co), with Löwdin's projections of the states", "program": "our DFT code", "known_error": "In our tests on eleven compounds of Cr to Ni, VASP's U, which acts on other orbitals than our DFT code's, gave the d states 1 to 9 points more of the valence edge, in one made the lowest empty state another band's, and moved the d states' centre up by up to 0.4 eV and the anion's p down by up to 0.6 in the five where those were compared, while another choice of orbitals often changes a share by 10 to 60% of itself."}, "notes": ["Our DFT code projects the states on free atoms' orbitals, made orthogonal by Löwdin's method, and our own script averages over energy, so counts and shares are approximate.", "A shell's centre is the mean energy of the middle 80% of its filled states, over all its element's atoms, and its marks are the means around their 10% and 90% points. Its count includes its share of the bonds, so a formally empty shell has one too.", "What a shell has below the lowest energy that is counted, as in the 2s bands of N, O and F, is left out, so its count can be short.", "Energies are from the valence-band top, and states are counted down to −12 eV, or −17 for Ba 5p. A shell may have gaps between its marks, so its centre is a mean and needn't be a level. Weight in a distant band can pull a mark far out, and the centre too.", "The U lowers the filled states of the shell that it acts on and raises the empty ones, so these figures depend on its size.", "The shares of the highest filled and the lowest empty state are means over any states that are degenerate with them. Those within 0.3 eV can differ, since a flatter band nearby can outweigh that state.", "The rest of the states lies in shells that aren't named, such as most elements' outer s, or in no orbital, as between the atoms. Most metals' empty p shells aren't projected on, so their neighbours' counts and shares take in part of that weight.", "The empty d shells of Ba and Ca are projected on for the shares, and not for the counts.", "The d shells of Ba and Ca are wide enough to take in part of the neighbours' states, so their weight in the filled states can be too high.", "These states are calculated without spin–orbit coupling, which would split Ba 5p.", "The remaining notes are on the crystal's structure and ground state.", "In our tests on oxides, the gap in r²SCAN with a U missed measured ones by 0.5 eV on average, and was about as often too wide as too narrow.", "r²SCAN+U can choose the wrong magnetic order, or give one to a crystal that really has none."], "values": {"filled_shells": {"Ba 5p": {"electrons_per_atom": 5.9, "centre_eV": -10.8, "lower_mark_eV": -11.0, "upper_mark_eV": -10.0}, "Co 3d": {"electrons_per_atom": 6.7, "centre_eV": -4.94, "lower_mark_eV": -6.4, "upper_mark_eV": -1.2}, "O 2p": {"electrons_per_atom": 5.2, "centre_eV": -1.9, "lower_mark_eV": -3.9, "upper_mark_eV": -0.4}}, "shares_within_0.3_eV_of_the_valence_band_top_percent": {"O 2p": 77, "Co 3d": 18, "Ba 5d": 1, "Ca 3d": 1, "the rest": 3}, "shares_within_0.3_eV_of_the_conduction_band_bottom_percent": {"Co 3d": 68, "O 2p": 27, "Ba 5d": 2, "Ca 3d": 1, "the rest": 2}, "shares_of_the_highest_filled_state_percent": {"O 2p": 79, "Co 3d": 17, "Ca 3d": 1, "Ba 5d": 1, "the rest": 2}, "shares_of_the_lowest_empty_state_percent": {"Co 3d": 67, "O 2p": 27, "Ba 5d": 3, "Ca 3d": 1, "the rest": 2}}, "structure": {"cell": {"a": 5.673, "b": 5.771, "c": 7.158, "beta": 108.22}, "sites": [["Ba", "2e", 0.2196, 0.25, 0.4317], ["Ca", "2e", 0.3014, 0.25, 0.9589], ["Co", "2e", 0.7483, 0.25, 0.8246], ["O", "2e", 0.9388, 0.25, 0.6661], ["O", "2e", 0.9458, 0.25, 0.0687], ["O", "4f", 0.4675, 0.5115, 0.219]], "relaxed_in": "r²SCAN+U (U = 2.3 eV on Co)", "starting_structure": "a calculated one from the Alexandria database"}, "ground_state": {"method": "r²SCAN+U", "program": "our DFT code", "energy_above_hull_meV_per_atom": 99, "magnetic_order": "antiferromagnetic"}, "notes_on_the_results": {"notes": ["The highest energy at which Ba 5p holds most of the states is −10.57 eV, and the next band begins 4.10 eV above that."]}, "run_times": {"this_property": ["Our DFT code, r²SCAN+U single point with density of states, 2 runs (28 atoms, 4×4×4 k-mesh, 392-point k-mesh for the density of states, spin-polarised): 4.6 to 4.9 min each on 16 vCPUs (AMD EPYC).", "Of these, the runs added for the analysis of the shells (methods run: r²SCAN+U) used 73 vCPU-minutes.", "Of these, the runs added for the analysis of the band edges (methods run: r²SCAN+U) used 78 vCPU-minutes.", "A calculation may also rest on runs that weren't added for it."]}}